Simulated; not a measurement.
{"formula": "K2Mn(PO4)2", "space_group": "P-3", "property": "effective masses", "method": {"name": "r²SCAN+U without spin–orbit coupling or phonons, as the bare bands' conductivity masses, averaged over each edge's carriers at 300 K", "program": "The DFT code and BoltzTraP2 26.3.1"}, "notes": ["A carrier's mass is the harmonic mean over directions.", "The distance to the next band is the least at one k-point, among the states within 0.1 eV of the edge.", "A density-of-states mass is that of one band with both spins which would hold as many carriers.", "The moments are held in their order, which a real crystal may have lost at 300 K. Another order, even of nearly the same energy, can halve or double a heavy mass.", "Values are capped at 50 mₑ. A heavier mass is only rough, and the interpolation's noise can make it far too light.", "These masses can depend strongly on the U, and with the same U two codes differed by a quarter in one of our tests. Real carriers in such a crystal may hop as small polarons, which are left out.", "Coordinates of k are in the reciprocal axes of the conventional cell.", "The remaining notes are on the crystal's structure and ground state.", "In our tests on oxides, the gap in r²SCAN with a U missed measured ones by 0.5 eV on average, and was about as often too wide as too narrow.", "r²SCAN+U can choose the wrong magnetic order, or give one to a crystal that really has none."], "caution": "Some of these results are doubtful; see the notes after them.", "values": {"electron_mass_mₑ": 37, "electron_masses_by_direction_mₑ": {"in the ab plane": 26, "along c": "over 50"}, "electron_density_of_states_mass_mₑ": 25, "effective_density_of_conduction_states_at_300_K_per_cm3": 3.2e+21, "conduction_bottom_at": "near k = (0.24, −0.09, 0.33)", "distance_to_the_next_conduction_band_of_its_spin_eV": 0.0, "distance_to_the_conduction_bottom_of_the_other_spin_eV": 0.82, "hole_mass_mₑ": 18, "hole_masses_by_direction_mₑ": {"in the ab plane": 14, "along c": 32}, "hole_density_of_states_mass_mₑ": 21, "effective_density_of_valence_states_at_300_K_per_cm3": 2.4e+21, "valence_top_at": "near k = (0.47, −0.33, 0.2)", "distance_to_the_next_valence_band_of_its_spin_eV": 0.0, "distance_to_the_valence_top_of_the_other_spin_eV": 0.03}, "structure": {"cell": {"a": 4.851, "c": 8.962}, "sites": [["K", "2d", "1/3", "2/3", 0.3551], ["Mn", "1a", 0, 0, 0], ["P", "2d", "1/3", "2/3", 0.8234], ["O", "2d", "1/3", "2/3", 0.6537], ["O", "6g", 0.0575, 0.3419, 0.8768]], "relaxed_in": "r²SCAN+U (U = 1.7 eV on Mn)", "starting_structure": "a calculated one from the Open Quantum Materials Database"}, "ground_state": {"method": "r²SCAN+U", "program": "dft", "energy_above_hull_meV_per_atom": 0, "magnetic_order": "ferromagnetic", "kind_of_order_is_decided_in_this_method": false}, "notes_on_the_results": {"notes": ["Electrons, whose edge lies at a point near k = (0.24, −0.09, 0.33): 26.4 mₑ in the ab plane and 180 along c, with a harmonic mean of 36.9. Their density-of-states mass, that of one band with both spins which would hold as many carriers as all their valleys do, is 25.2 mₑ. At the edge's own wavevector, the next band of its spin lies 0.04 eV higher. Among the states within 0.1 eV of the edge, that vertical distance falls to zero. The other spin's edge lies about 0.82 eV higher.", "HSE06 puts the valence top at A, so the holes' masses may differ from these.", "The remaining notes are on the crystal's structure and ground state.", "The magnetic order is undecided, since the lowest states are too close to rank with confidence."], "on_the_method": {"known_error": "We have no test on magnets or on bands as narrow as its electrons' and holes', whose masses depend strongly on the functional and the U, and whose real carriers often hop as small polarons."}}, "run_times": {"this_property": ["r²SCAN+U single point with band energies, 5 runs (13 atoms, 288 k-points, spin-polarised): from 5 s (bands at 2 k-points) to 38 s (bands at 320 k-points) on 16 vCPUs, summing to 1.8 min.", "BoltzTraP2, band interpolation and Boltzmann transport (13 atoms, 11 bands, 287 irreducible k-points): 6 s on 4 vCPUs (AMD EPYC).", "Together these used 29 vCPU-minutes."]}}